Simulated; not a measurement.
{"formula": "YPdAgIn", "space_group": "F-43m", "property": "optical response and colour of a metal", "method": {"name": "r²SCAN", "program": "dft", "known_error": "In our tests on 21 metals, its reflectance near 633 nm missed the measured one by 4 percentage points in the median, but by 19 to 28 in copper, TiN and AuAl₂, and in an earlier test by 38 in VN."}, "notes": ["The spectrum is that of independent particles, without local fields or spin–orbit coupling. The free electrons' damping isn't calculated, but taken as 0.1 eV. The transitions between bands are smeared by 0.1 eV, and their lifetimes, which would smooth peaks and dips, are left out.", "A reflectance is a flat surface's at normal incidence, and the colour is that of its mirror reflection in daylight. They and ε are means over polarisations. The film is free-standing and has that mean ε, and the sunlight is AM1.5G. The sphere is far smaller than the wavelength, and a value for a range is a mean over photon energy. The dip is the lowest clear local minimum from 390 to 750 nm, and its place is only rough.", "r²SCAN puts the filled d bands of Ag too high, so any transitions from them begin too low, in a true metal by some tenths of an eV.", "The lowest plasmon is taken as the first energy at which ε₁ rises through zero with an ε₂ under 2, or under 5 if that zero is sharp. The strongest peak of energy loss can lie far higher. Over 8 eV ε₁ often grazes zero, so the plasmon can be many eV wide, and another zero could have counted. Its energy hasn't been tested against measurement."], "values": {"unscreened_plasma_energy_of_free_electrons_eV": 5.23, "lowest_plasmon_eV": 11.65, "interband_onset_eV": null, "reflectance_percent": {"450 nm": 27, "550 nm": 56, "633 nm": 66, "650 nm": 68}, "permittivity_at_633_nm": {"ε1": -8.2, "ε2": 8.1}, "dip_in_reflectance": {"wavelength_nm": 470, "reflectance_percent": 26}, "interband_ε2": {"0.5 eV": 82, "0.75 eV": 33, "1 eV": 28, "1.25 eV": 22, "1.5 eV": 15, "2 eV": 7.4, "3 eV": 8.3, "5 eV": 8.2}, "plasmonic_quality_−ε1/ε2_at_633_nm": 1.0, "colour_CIELAB": {"L*": 78, "a*": 5, "b*": 31, "C*": 31}, "sunlight_absorbed_by_an_opaque_piece_percent": 37, "daylight_through_a_10_nm_film_percent": 54, "absorption_of_a_small_sphere_in_water_um2_per_um3": {"400 to 700 nm": 28, "700 to 1350 nm": 5.1}, "mean_interband_ε2_from_800_to_2500_nm": 31}, "structure": {"cell": {"a": 6.854}, "sites": [["Y", "4a", 0, 0, 0], ["Pd", "4c", 0.25, 0.25, 0.25], ["Ag", "4d", 0.75, 0.75, 0.75], ["In", "4b", 0.5, 0.5, 0.5]], "relaxed_in": "r²SCAN", "starting_structure": "a calculated one from the Open Quantum Materials Database"}, "ground_state": {"method": "r²SCAN", "program": "dft", "energy_above_hull_meV_per_atom": 60, "magnetic_order": "none"}, "notes_on_the_results": {"notes": ["The mean ε₁ first rises through zero at 2.50 eV, but with an ε₂ of 4.5 that is too damped to count as a plasmon. With such a loss a zero counts only if its width is under a fifth of its energy, and this one's width is 0.59 eV. The lowest zero that is sharp, or has little loss, is the plasmon at 11.65 eV.", "Up to 8 eV, the mean ε₂ of the transitions between bands has a local peak of 10 at 4.1 eV. It is already over 1 at 0.3 eV, the lowest energy that is looked at, so no onset is given. A clear window, in which it stays under 1 just above the plasmon, is looked for only where the plasmon lies under 5 eV.", "Between 0.5 and 5 eV, a small sphere of it in water absorbs with its most prominent peak at 2.34 eV, where its cross-section for each volume is 54 μm² per μm³ and ε is −2.8 + 4.6i. The sphere's plasmon needs ε₁ near −3.5 and a small ε₂."]}, "run_times": {"this_property": ["r²SCAN single point with independent-particle optics (4 atoms, 9×9×9 k-mesh, 66 bands, k·p interpolation between the k-points): 27 s on 4 vCPUs (AMD EPYC)."]}}